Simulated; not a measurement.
{"formula": "C14H24O2", "space_group": "P2_1", "property": "point defect", "of": {"defect": "C vacancy", "site": ["C", "2a", 0.0507, 0, 0.0946]}, "method": {"name": "r²SCAN+rVV10 supercell at one k-point, searched from several starting structures in PBEsol, corrected for its size, and set against HSE06's band edges", "program": "VASP 6.6.1, with our DFT code for the band edges and the permittivity, and pydefect 0.10.1 for the correction"}, "notes": ["Only the nearest neighbours are listed, so longer bonds may be left out.", "The remaining notes are on the crystal's structure and ground state.", "In a crystal of molecules, the gap in r²SCAN+rVV10 was typically 35 to 45% narrower than by G₀W₀ in our tests."], "caution": "Some of these results are doubtful; see the notes after them.", "values": {"stable_charges": null, "transition_levels": null, "formation_energy_with_fermi_level_at_valence_band_top_eV": null, "formation_energy_with_fermi_level_in_mid_gap_eV": null}, "structure": {"cell": {"a": 6.375, "b": 9.181, "c": 10.154, "beta": 97.7}, "sites": [["C", "2a", 0.0507, 0, 0.0946], ["C", "2a", 0.1197, 0.9483, 0.2335], ["C", "2a", 0.1825, 0.7548, 0.6126], ["C", "2a", 0.1869, 0.108, 0.6439], ["C", "2a", 0.1838, 0.899, 0.8908], ["C", "2a", 0.2186, 0.0107, 0.0041], ["C", "2a", 0.2241, 0.1648, 0.9466], ["C", "2a", 0.3654, 0.9111, 0.8072], ["C", "2a", 0.3785, 0.0649, 0.7445], ["C", "2a", 0.3804, 0.781, 0.712], ["C", "2a", 0.3997, 0.1764, 0.8592], ["C", "2a", 0.4061, 0.4481, 0.4223], ["C", "2a", 0.4198, 0.5711, 0.3227], ["C", "2a", 0.4218, 0.3008, 0.3561], ["H", "2a", -0.0119, 0.9454, 0.2917], ["H", "2a", 0.0295, 0.9188, 0.8319], ["H", "2a", 0.0362, 0.087, 0.6801], ["H", "2a", 0.0412, 0.7483, 0.6625], ["H", "2a", 0.0692, 0.1885, 0.8903], ["H", "2a", 0.1556, 0.8393, 0.5368], ["H", "2a", 0.1905, 0.84, 0.2299], ["H", "2a", 0.1943, 0.2249, 0.6239], ["H", "2a", 0.179, 0.7894, 0.9324], ["H", "2a", 0.183, 0.0526, 0.5488], ["H", "2a", 0.1999, 0.6512, 0.5627], ["H", "2a", 0.2473, 0.0193, 0.279], ["H", "2a", 0.2506, 0.2443, 0.0272], ["H", "2a", 0.2557, 0.4541, 0.4629], ["H", "2a", 0.2837, 0.5629, 0.2442], ["H", "2a", 0.2866, 0.2883, 0.2778], ["H", "2a", 0.304, 0.6187, 0.8296], ["H", "2a", 0.3718, 0.9885, 0.0628], ["H", "2a", 0.4027, 0.2868, 0.8178], ["H", "2a", 0.4091, 0.6776, 0.3701], ["H", "2a", 0.4128, 0.2116, 0.4265], ["H", "2a", 0.4482, 0.6589, 0.0786], ["H", "2a", 0.4704, 0.9595, 0.4921], ["H", "2a", 0.5117, 0.9019, 0.8778], ["O", "2a", 0.1328, 0.5347, 0.9437], ["O", "2a", 0.4253, 0.6504, 0.7881]], "relaxed_in": "r²SCAN+rVV10", "starting_structure": "a measured one from the Crystallography Open Database"}, "ground_state": {"method": "r²SCAN+rVV10", "program": "our DFT code", "energy_above_hull_meV_per_atom": 81, "magnetic_order": "none"}, "notes_on_the_results": {"notes": ["Charges from +2 to −2 were calculated, in a supercell of 160 atoms whose images lie 11.2 Å apart. There, at one mean-value k-point, away from Γ, VASP relaxed 15 defect structures with PBEsol, and then, with r²SCAN+rVV10, the best at each charge that the defect held. A relaxation stops, often at its first step in the second functional, once it is predicted to gain under 4 meV more in the first or 8 meV in the second, and that gain is counted. One that runs out of steps may have up to 50 meV left. The size correction (after Kumagai and Oba) uses a static permittivity of 2.7 to 3.1 by axis. Of three sites it is on the one that is lowest at a charge of 0, by 0.33 and 1.11 eV in PBEsol. Its other charges were started only there, and on another site its levels may differ. Of the 14 sites that C has, only three were calculated.", "The band edges are HSE06's, by our DFT code, 5.5 eV apart. Aligned by the mean electrostatic potential, HSE06's valence-band top lies 0.74 eV below r²SCAN+rVV10's, and its conduction-band bottom 0.56 eV above r²SCAN+rVV10's, whose gap is 4.23 eV with the supercell's settings. Unless it is said below, a deep level stays put while those edges move, so its depth changes by that edge's shift.", "The defect's levels aren't settled, since at a charge of −2 the whole cell rearranged. Started from the same rearrangement, the perfect supercell gains nothing that matters in PBEsol, so the rearrangement is the defect's own, and reaches too far for this cell.", "The study goes on without counting those runs of the defect, so none of the numbers below is settled. That leaves no calculated state at a charge of −2, though one there may be stable. It may lie far lower, so any formation energy below may be far too high, and any charge beyond those that were calculated is a guess. The states that are counted give no level in the gap.", "At a charge of 0, one O atom nearby moves 1.0 Å, into the empty site, and then has 2 C at 1.43 to 1.45 Å.", "Formation energy, not settled: 0.35 eV with the Fermi level in mid-gap (0.35 eV at the valence-band top and 0.35 eV at the conduction-band bottom), with a chemical potential, counted from the element at 0 K, of 0.00 eV for C, in equilibrium with elemental C and solid CH₄ from the Materials Project. By these energies the crystal can't form from H₂ and O₂ at 1000 K and 1 bar (−0.71 eV for H and −1.10 eV for O), so, of the growths that its competing phases allow, the one that needs the least of those gases is taken, whether or not it is the best. These energies put the crystal 81 meV per atom above its competing phases of other formulas, so it is taken as level with them, which narrows the chemical potentials' range or fixes them.", "At a charge of −2 at least one starting structure didn't settle, or rearranged the whole cell, and is left out.", "These further numbers aren't settled. A state at a charge of −2 isn't counted, since the whole cell rearranged. If it is counted, then by r²SCAN+rVV10's own states, at 0 and −2, (0/−2) lies 0.35 eV below the conduction-band bottom.", "The remaining notes are on the crystal's structure and ground state.", "Its volume ends 6% smaller than in the measured structure from which it began. The calculation leaves out thermal and zero-point expansion."], "on_the_method": {"known_error": "This sort of defect wasn't checked systematically, but donors' levels deeper than 0.1 eV were 0.4 eV from measured ones on average, and anion vacancies' 0.6 eV; formation energies were 0.5 eV off for Schottky and Frenkel pairs, nearly all in halides, and a like calculation of neutral oxygen vacancies was 0.8 eV off."}}, "run_times": {"this_property": ["Our DFT code, r²SCAN single point, 2 runs (80 atoms): 11 s (16 k-points) and 19 s (60 k-points) on 16 vCPUs (Intel Xeon).", "Our DFT code, r²SCAN single point with band energies, 3 runs (80 atoms): from 26 s (16 k-points, bands at 30 k-points) to 46 s (16 k-points, bands at 70 k-points) on 16 vCPUs (Intel Xeon), summing to 98 s.", "Our DFT code, HSE06 single point with band energies (80 atoms, 12 k-points, bands at 3 k-points): 7.3 min on 16 vCPUs (Intel Xeon).", "Our DFT code, r²SCAN DFPT Γ-point phonons, permittivity and Born charges with their ground state (80 atoms, 16 k-points, further k-points of its own for the field's response): 5.0 min on 16 vCPUs (Intel Xeon).", "pydefect, finite-size charge corrections, 12 runs: 1 to 3 s each on 4 vCPUs, summing to 19 s.", "Its runs, timed or not, include those on the perfect crystal, and any on an element, but not those behind its hull of competing phases."]}}